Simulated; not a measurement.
{"series": "Ions by the loss of Cl from CuClL (L neutral), in the gas", "what_changes": "the ligand L", "about": "These values are gathered from the members' own records, and the series may have further members that aren't given here. A pair of members is compared in the methods that have both. The methods disagree on it if two put it in opposite orders, each by more than any stated margin, and it's otherwise too close to tell if one is within that margin. Signs are counted likewise. A percentage is null where the mean size is within the margin. Agreement between methods doesn't show that they're right.", "quantities": [{"quantity": "the threshold at 0 K of dissociative attachment, with the electron on what is lost, in eV"}, {"quantity": "the threshold at 0 K of dissociative ionisation, in eV", "methods_and_checks": ["A threshold is the least energy that an electron has to bring for the parts at rest, with no barrier or resonance calculated, and a negative one means that the step gives out energy. Single points in PySCF, in a triple-zeta basis with diffuse functions (quadruple zeta for CCSD(T)), on ωB97X-D3(BJ) structures, with a shared spin–orbit shift and, unless the value is vertical, zero-point energy. A member may never have been made. Each ion has the lowest form that any start reached. Other isomers weren't searched for, and may lie lower. The check that follows covers only the members that are marked as within it. On 16 measured thresholds of dissociative ionisation (of halomethanes, three hydrides and three carbonyls), ωB97M-V is off by a mean of 0.25 eV (2.1%), which passes the limit of 3% that was set beforehand, as do its trends."], "members": [{"member": "e⁻ + CuCl(C2H4) → Cu(C2H4)⁺ + Cl + 2 e⁻ (L = C2H4, ethylene)", "ωB97M-V": 10.95, "PBE0-D3(BJ)": 11.02, "r²SCAN-D4": 11.43, "B2GP-PLYP-D3(BJ)": 11.05, "CCSD(T)": 11.12}, {"member": "e⁻ + CuCl(vtms) → Cu(vtms)⁺ (rearranged) + Cl + 2 e⁻ (L = vtms, vinyltrimethylsilane)", "note": "Cu(vtms)⁺ has 1 new Cu–C contact at a bonding distance (2.27 Å). So this value isn't comparable with an intact ion's.", "ωB97M-V": 10.49, "PBE0-D3(BJ)": 10.51, "r²SCAN-D4": 10.8, "B2GP-PLYP-D3(BJ)": 10.59}, {"member": "e⁻ + CuCl(C2Me2) → Cu(C2Me2)⁺ + Cl + 2 e⁻ (L = C2Me2, 2-butyne)", "ωB97M-V": 10.66, "PBE0-D3(BJ)": 10.7, "r²SCAN-D4": 11.05, "B2GP-PLYP-D3(BJ)": 10.76, "CCSD(T)": 10.84}, {"member": "e⁻ + CuCl(CO) → Cu(CO)⁺ + Cl + 2 e⁻ (L = CO, carbonyl)", "ωB97M-V": 11.5, "PBE0-D3(BJ)": 11.65, "r²SCAN-D4": 12.15, "B2GP-PLYP-D3(BJ)": 11.67, "CCSD(T)": 11.67}, {"member": "e⁻ + CuCl(N2) → Cu(N2)⁺ (rearranged) + Cl + 2 e⁻ (L = N2, dinitrogen)", "note": "Cu(N2)⁺ has 1 new Cu–N contact at a bonding distance (1.96 Å). So this value isn't comparable with an intact ion's.", "ωB97M-V": 11.43, "PBE0-D3(BJ)": 11.6, "r²SCAN-D4": 12.13, "B2GP-PLYP-D3(BJ)": 11.57, "CCSD(T)": 11.56}, {"member": "e⁻ + CuCl(CNMe) → Cu(CNMe)⁺ + Cl + 2 e⁻ (L = CNMe, methyl isocyanide)", "ωB97M-V": 10.6, "PBE0-D3(BJ)": 10.7, "r²SCAN-D4": 11.12, "B2GP-PLYP-D3(BJ)": 10.72, "CCSD(T)": 10.74}, {"member": "e⁻ + CuCl(PF3) → Cu(PF3)⁺ + Cl + 2 e⁻ (L = PF3, trifluorophosphine)", "ωB97M-V": 11.34, "PBE0-D3(BJ)": 11.4, "r²SCAN-D4": 11.8, "B2GP-PLYP-D3(BJ)": 11.47, "CCSD(T)": 11.5}, {"member": "e⁻ + CuCl(PH3) → Cu(PH3)⁺ + Cl + 2 e⁻ (L = PH3, phosphine)", "ωB97M-V": 10.74, "PBE0-D3(BJ)": 10.78, "r²SCAN-D4": 11.15, "B2GP-PLYP-D3(BJ)": 10.81, "CCSD(T)": 10.9}, {"member": "e⁻ + CuCl(PMe3) → Cu(PMe3)⁺ + Cl + 2 e⁻ (L = PMe3, trimethylphosphine)", "ωB97M-V": 10.22, "PBE0-D3(BJ)": 10.2, "r²SCAN-D4": 10.51, "B2GP-PLYP-D3(BJ)": 10.28, "CCSD(T)": 10.37}, {"member": "e⁻ + CuCl(NH3) → Cu(NH3)⁺ + Cl + 2 e⁻ (L = NH3, ammine)", "ωB97M-V": 10.69, "PBE0-D3(BJ)": 10.74, "r²SCAN-D4": 11.09, "B2GP-PLYP-D3(BJ)": 10.74, "CCSD(T)": 10.79}, {"member": "e⁻ + CuCl(NMe3) → Cu(NMe3)⁺ + Cl + 2 e⁻ (L = NMe3, trimethylamine)", "ωB97M-V": 10.5, "PBE0-D3(BJ)": 10.52, "r²SCAN-D4": 10.83, "B2GP-PLYP-D3(BJ)": 10.54, "CCSD(T)": 10.59}, {"member": "e⁻ + CuCl(py) → Cu(py)⁺ + Cl + 2 e⁻ (L = py, pyridine)", "ωB97M-V": 10.38, "PBE0-D3(BJ)": 10.43, "r²SCAN-D4": 10.8, "B2GP-PLYP-D3(BJ)": 10.44, "CCSD(T)": 10.5}, {"member": "e⁻ + CuCl(NCMe) → Cu(NCMe)⁺ + Cl + 2 e⁻ (L = NCMe, acetonitrile)", "ωB97M-V": 10.52, "PBE0-D3(BJ)": 10.62, "r²SCAN-D4": 11.04, "B2GP-PLYP-D3(BJ)": 10.62, "CCSD(T)": 10.64}, {"member": "e⁻ + CuCl(OH2) → Cu(OH2)⁺ + Cl + 2 e⁻ (L = OH2, aqua)", "ωB97M-V": 10.88, "PBE0-D3(BJ)": 10.96, "r²SCAN-D4": 11.36, "B2GP-PLYP-D3(BJ)": 10.92, "CCSD(T)": 10.96}, {"member": "e⁻ + CuCl(SMe2) → Cu(SMe2)⁺ + Cl + 2 e⁻ (L = SMe2, dimethyl sulfide)", "ωB97M-V": 10.53, "PBE0-D3(BJ)": 10.55, "r²SCAN-D4": 10.88, "B2GP-PLYP-D3(BJ)": 10.59, "CCSD(T)": 10.69}], "agreement": {"margin": 0.05, "all methods": {"on_each_member's_sign": {"agree": 15, "disagree": 0}, "on_each_pair's_order": {"agree": 87, "disagree": 1, "too_close_to_tell": 17}}, "PBE0-D3(BJ) against ωB97M-V": {"on_each_member's_sign": {"agree": 15, "disagree": 0}, "on_each_pair's_order": {"agree": 94, "disagree": 0, "too_close_to_tell": 11}, "mean_difference": 0.0633, "mean_absolute_difference_as_percent_of_the_mean_size": 0.6, "mean_absolute_difference_in_changes_between_members_as_percent_of_their_mean_size": 13.2}, "r²SCAN-D4 against ωB97M-V": {"on_each_member's_sign": {"agree": 15, "disagree": 0}, "on_each_pair's_order": {"agree": 89, "disagree": 1, "too_close_to_tell": 15}, "mean_difference": 0.447, "mean_absolute_difference_in_changes_between_members_as_percent_of_their_mean_size": 30.7}, "B2GP-PLYP-D3(BJ) against ωB97M-V": {"on_each_member's_sign": {"agree": 15, "disagree": 0}, "on_each_pair's_order": {"agree": 94, "disagree": 0, "too_close_to_tell": 11}, "mean_difference": 0.0893, "mean_absolute_difference_as_percent_of_the_mean_size": 0.8, "mean_absolute_difference_in_changes_between_members_as_percent_of_their_mean_size": 10.4}, "CCSD(T) against ωB97M-V": {"on_each_member's_sign": {"agree": 14, "disagree": 0}, "on_each_pair's_order": {"agree": 84, "disagree": 0, "too_close_to_tell": 7}, "mean_difference": 0.138, "mean_absolute_difference_as_percent_of_the_mean_size": 1.3, "mean_absolute_difference_in_changes_between_members_as_percent_of_their_mean_size": 8.3}}}, {"quantity": "the threshold at 0 K of dissociative attachment, with the electron on what remains, in eV"}]}